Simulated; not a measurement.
{"formula": "Nd4Co3O10", "space_group": "P2_1/c", "property": "Bader charges", "method": {"name": "r²SCAN+U (U = 2.3 eV on Co), with Bader's analysis of the density", "program": "our DFT code", "known_error": "In our tests on ten compounds of lanthanides with 4f in the core, our DFT code's charge on the lanthanide was 0.03 to 0.08 e higher than VASP's, and no other element's differed by more."}, "notes": ["Sites are numbered by element in the order of the structure's list, and are given only where an element's atoms differ by 0.05 e or more.", "A Bader charge is not an oxidation state: in a salt it's usually smaller, and in an alloy it also counts how the atoms share the space.", "Our own script averages the atoms' charges, and gives any maximum of the density on a bond between two like atoms of a non-metal or metalloid to those atoms.", "Electrons between the atoms, as in an electride, count as an atom's unless the density has a maximum there.", "The remaining notes are on the crystal's structure and ground state.", "Nd is calculated as trivalent, with its 4f electrons held in the core, so their moment and levels are left out. Its PAW file is pslibrary's, regenerated with an added f projector that was set by agreement with VASP.", "r²SCAN+U can choose the wrong magnetic order, or give one to a crystal that really has none."], "caution": "The crystal's structure or ground state is in some doubt; see the notes after the results.", "structure": {"cell": {"a": 14.174, "b": 5.493, "c": 5.442, "beta": 101.49}, "sites": [["Nd", "4e", 0.1002, 0.0146, 0.7852], ["Nd", "4e", 0.3634, 0.0077, 0.9773], ["Co", "2d", 0.5, 0, 0.5], ["Co", "4e", 0.2214, 0.5039, 0.8684], ["O", "4e", 0.064, 0.0629, 0.3023], ["O", "4e", 0.199, 0.7317, 0.5881], ["O", "4e", 0.2389, 0.2319, 0.6459], ["O", "4e", 0.3661, 0.5808, 0.9208], ["O", "4e", 0.4751, 0.2111, 0.7801]], "relaxed_in": "r²SCAN+U (U = 2.3 eV on Co)", "starting_structure": "a calculated one from the Materials Project"}, "values": {"mean_charges_e": {"Nd": 2.19, "Co": 1.48, "O": -1.32}, "charges_of_unlike_sites_e": {"Nd1": 2.16, "Nd2": 2.21, "Co1": 1.54, "Co2": 1.45, "O1": -1.42, "O2": -1.31, "O3": -1.33, "O4": -1.27, "O5": -1.27}, "mean_basin_volumes_Å3": {"Nd": 16.1, "Co": 7.6, "O": 12.0}}, "ground_state": {"method": "r²SCAN+U", "program": "our DFT code", "energy_above_hull_meV_per_atom": 24, "magnetic_order_without_4f_moments": "ferromagnetic", "kind_of_order_is_decided_in_this_method": false}, "notes_on_the_results": {"notes": ["The remaining notes are on the crystal's structure and ground state.", "The crystal's relaxation began in space group P2_1/c with 68 atoms in the primitive cell, and ended within 0.03 Å of a smaller cell in that group.", "Another structure of this formula, one from the Materials Project in space group P2_1/c, which starts out like the crystal and relaxes to a lower minimum that is 2% smaller in volume, lies 10 meV per atom below the crystal.", "The magnetic order is undecided, since the lowest states are too close to rank with confidence.", "The crystal comes out as a metal with its U, which suits insulators: a U favours moments, and an order of charges or orbitals that would open a gap can be missed."]}, "run_times": {"this_property": ["Our DFT code, r²SCAN+U single point with Bader charges (68 atoms, 128 k-points, spin-polarised): 13 min on 32 vCPUs (Intel Xeon)."]}}